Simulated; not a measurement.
{"formula": "MgNb4Ir5", "space_group": "P4/mmm", "property": "Mössbauer parameters", "of": {"nucleus": "193Ir"}, "method": {"name": "r²SCAN", "program": "dft", "known_error": "These runs use's own PAW data, which differ from the ground state's."}, "notes": ["Spin–orbit coupling is left out, which can move the gradients at and beside Ir. In our tests it moved some heavy elements' by next to nothing, and Bi's in Bi₂Se₃ by over half."], "caution": "Some of these results are doubtful; see the notes after them.", "values": {"sites": {"Ir1": {"isomer_shift_mm_per_s": 1.08, "quadrupole_splitting_mm_per_s": 0.24}, "Ir2": {"isomer_shift_mm_per_s": 0.92, "quadrupole_splitting_mm_per_s": 2.89, "Vzz_1e21_V_per_m2": 18.7, "asymmetry": 0, "Vzz_axis": "along c"}, "Ir3": {"isomer_shift_mm_per_s": 1.07, "quadrupole_splitting_mm_per_s": 1.02, "Vzz_1e21_V_per_m2": 6.64, "asymmetry": 0, "Vzz_axis": "along c"}}, "mean_isomer_shift_mm_per_s": 1.01}, "structure": {"cell": {"a": 2.903, "c": 18.624}, "sites": [["Mg", "1a", 0, 0, 0], ["Nb", "2g", 0, 0, 0.1921], ["Nb", "2g", 0, 0, 0.3977], ["Ir", "1d", 0.5, 0.5, 0.5], ["Ir", "2h", 0.5, 0.5, 0.0968], ["Ir", "2h", 0.5, 0.5, 0.2951]], "relaxed_in": "r²SCAN", "starting_structure": "a calculated one from the Alexandria database"}, "ground_state": {"method": "r²SCAN", "program": "dft", "energy_above_hull_meV_per_atom": 31, "magnetic_order": "none"}, "notes_on_the_results": {"notes": ["The parameters are for atoms at rest. Velocities are for the γ ray of 73 keV. The splitting has the sign of eQVzz, for the ground level's tabulated quadrupole moment Q of +751 mb (Stone, IAEA, INDC(NDS)-0833, 2021). A site's number counts its element's sites in the structure's order.", "At Ir1, a coarser mesh of k-points changes the quadrupole splitting by 0.07 mm/s.", "So its gradient, in 10²¹ V/m², isn't given as a value: Vzz = +1.57 along c and η = 0.", "By Löwdin's projections in the DFT code, Ir1's d orbitals hold 7.90 electrons, and dxy + dx²−y² − (dxz + dyz)/2 − dz² is −0.01, with z along the axis of Vzz; Ir2's d orbitals hold 8.17 electrons, and dxy + dx²−y² − (dxz + dyz)/2 − dz² is −0.06, with z along the axis of Vzz; Ir3's d orbitals hold 7.92 electrons, and dxy + dx²−y² − (dxz + dyz)/2 − dz² is −0.04, with z along the axis of Vzz. These counts move charge from anions to cations, so they compare only between sites with like neighbours, and to about 0.03 electron. A positive imbalance makes Vzz more positive, but uneven p orbitals, which aren't counted, often outweigh it.", "The isomer shift is against Ir metal, from the density at the nucleus by a straight line that is fitted to the measured shifts of 7 sites. So few sites make the known error itself unsure, and five of them are complex ions, which we calculated in salts of our own choice."]}, "run_times": {"this_property": ["r²SCAN single point with electric field gradients (10 atoms, 2,352 k-points): 2.0 min on 4 vCPUs (Intel Xeon).", "r²SCAN single point with electric field gradients on a coarser k-mesh as a check (10 atoms, 1,296 k-points): 83 s on 4 vCPUs (Intel Xeon).", "r²SCAN single point (10 atoms, 576 k-points): 27 s on 4 vCPUs (AMD EPYC).", "Together these used 15 vCPU-minutes."]}}